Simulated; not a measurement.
{"formula": "K3Y(BO3)2", "space_group": "Pnnm", "property": "electric field gradients and quadrupole couplings", "method": {"name": "r²SCAN", "program": "dft", "known_error": "In our tests on 74 crystals, 83 quadrupole couplings of various elements lay typically 10% from the measured ones, and within 25% four times in five, though small ones can be far off."}, "notes": ["The gradients are for atoms at rest. Vzz is the tensor's principal value of largest size. A coupling is the size of eQVzz/h, for the isotope's tabulated quadrupole moment Q (Stone, IAEA, INDC(NDS)-0833, 2021). A site's number counts its element's sites in the structure's order.", "The remaining notes are on the crystal's structure and ground state.", "The gap in r²SCAN is typically 20 to 30% too narrow, by our tests."], "structure": {"cell": {"a": 6.8, "b": 9.366, "c": 5.533}, "sites": [["K", "2a", 0, 0, 0], ["K", "4g", 0.2286, 0.3322, 0], ["Y", "2d", 0, 0.5, 0.5], ["B", "4g", 0.2366, 0.666, 0], ["O", "4g", 0.3071, 0.8046, 0], ["O", "8h", 0.2002, 0.5968, 0.2164]], "relaxed_in": "r²SCAN", "starting_structure": "a calculated one from the Materials Project"}, "values": {"sites": {"K1": {"Vzz_1e21_V_per_m2": -3.55, "asymmetry": 0.2, "isotope": "39K", "quadrupole_coupling_size_MHz": 5.18, "highest_NQR_line_MHz": 2.6}, "K2": {"Vzz_1e21_V_per_m2": 5.78, "asymmetry": 0.09, "isotope": "39K", "quadrupole_coupling_size_MHz": 8.42, "highest_NQR_line_MHz": 4.22}, "Y": {"Vzz_1e21_V_per_m2": 1.09, "asymmetry": 0.32}, "B": {"Vzz_1e21_V_per_m2": 2.63, "asymmetry": 0.01, "Vzz_axis": "at 89° to its shortest bond (to O)", "isotope": "11B", "quadrupole_coupling_size_MHz": 2.58, "highest_NQR_line_MHz": 1.29}, "O1": {"Vzz_1e21_V_per_m2": -6.44, "asymmetry": 0.64, "isotope": "17O", "quadrupole_coupling_size_MHz": 3.98, "highest_NQR_line_MHz": 1.12}, "O2": {"Vzz_1e21_V_per_m2": -6.65, "asymmetry": 0.62, "isotope": "17O", "quadrupole_coupling_size_MHz": 4.12, "highest_NQR_line_MHz": 1.16}}}, "ground_state": {"method": "r²SCAN", "program": "dft", "energy_above_hull_meV_per_atom": 0, "magnetic_order": "none"}, "notes_on_the_results": {"notes": ["Among the atoms of B, Vzz lies along 2 different directions.", "By Löwdin's projections, B's p orbital along the axis of Vzz holds 0.59 electrons, and the two across it 0.65 each on average. These counts move charge from anions to cations, so they compare only between sites with like neighbours, and to about 0.03 electron. In our tests an imbalance of under 0.2 electron followed the gradient poorly."]}, "run_times": {"this_property": ["r²SCAN single point with electric field gradients (24 atoms, 120 k-points): 7 s on 16 vCPUs (AMD EPYC).", "r²SCAN single point (24 atoms, 120 k-points): 16 s on 16 vCPUs (AMD EPYC).", "Together these used 6.1 vCPU-minutes."]}}